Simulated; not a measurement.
{"material": "NiAl(110) on Al-ended Ta₂AlC(0001) (211 MAX structure)", "family": "metal films on conducting carbides and nitrides", "design": {"metal": "NiAl(110)", "substrate": "Ta2AlC(0001):Al"}, "interface": "NiAl(110) on Al-ended Ta₂AlC(0001) (211 MAX structure)", "metal_structure": "caesium chloride", "model": "A clean film on a clean face, at 0 K. It is strained to a common cell with at least six of its atoms to a layer, and never to a smaller one or a multiple of that, even where the two lattices match, so it usually meets the face at many different sites. The work of adhesion is the work to part them, or twice the metal's surface energy if that is less. The contact angle follows from it by the Young–Dupré equation.", "method": "r²SCAN+rVV10 with PAW at 450 eV, in the DFT code. The learned potential PET-MAD searched for the face's reconstruction and the film's placing, and DFT relaxed the lowest that it found, with the ceramic's lower half held and the film's outer layers rigid. There is no dipole correction. The metal's surface energy is for the film's own strain, by r²SCAN+rVV10, with its own PAW datasets and a smooth cutoff centred on 480 eV. The crystal was strained in the plane as the film is, and its planes' spacing was relaxed. A slab of eight such planes, with one cell in the plane and so no room to reconstruct, was relaxed, and counted from that crystal. With no strain that method gives 2.00 J/m², against 2.00 at 450 eV in the DFT code. Each material's crystal, the ceramic's surface energy and an insulator's band edges were calculated once beforehand, and aren't among this design's timed runs. The crystals and edges are from the DFT code, and a surface energy whose method isn't given above is from the DFT code.", "check_against_measurements": {"summary": "The work of adhesion was compared with published wetting, mostly read at second hand (Samsonov 1980, Xiao 1996, Nicholas 1998, Frage 2002, and others). Nearly all is of liquid drops, whose works were divided by 0.78, the median ratio of the liquids' measured tensions to the calculated surface energies. Only six pairs on these crystals were scored, too few for a verdict. Changes between Ag, Cu, Co and Ni on TiN were 0.89 J/m² off, against 1.68 for predicting none. The one change of substrate was 2.7 J/m² off, against a single doubtful angle for Co on ZrN, so the least change is supported only for a change of metal. On TiN and TiC, Ag, Cu, Co and Sn came out 0.5 to 1.2 J/m² too high. Pairs that reacted in the laboratory or were disputed were left out, though some are allowed here, such as Co on TiC. The angle was not scored, and the height is unchecked. Those six are all on the rock salt structure. Two that were found later, Cu on Mo₂C and Ag on Ti₂SnC, were missed by 0.1 and 0.2 J/m². The second was calculated to wet fully, so its value is just twice silver's surface energy. The other structures are unchecked, as are films of Sb, Bi and compounds.", "properties": {"work of adhesion": {"bar": "missed, with an error in a change of 1.30 J/m² where at most 0.45 was allowed, on 4 independent changes where 8 were needed", "least_change_taken_as_resolved": "1.5 J/m²"}}}, "warnings": ["This face's ending names its highest atoms, or an ionic crystal's highest cation, which needn't make up its whole outer plane.", "The film is perfectly ordered, and none of its elements is let gather at a face. Its contact angle is only formal."], "caution": "Some of these results are doubtful; see the notes after them.", "work_of_adhesion_J_per_m2": 3.25, "work_to_part_J_per_m2": 3.25, "work_to_part_before_sides_relax_J_per_m2": 3.85, "work_to_part_by_PET_MAD_J_per_m2": 2.45, "given_back_as_sides_relax_J_per_m2": {"film": 0.57, "ceramic": 0.03}, "contact_angle_degrees": 41, "metal_surface_energy_J_per_m2": 1.85, "ceramic_surface_energy_mean_of_both_faces_J_per_m2": 2.78, "first_layer_above_highest_ceramic_atom_angstrom": 2.2, "first_layer_to_nearest_ceramic_atom": {"Al–Al": {"least_angstrom": 2.61, "mean_angstrom": 2.7, "film_atoms": 6, "film_atoms_near_the_least": 6, "near_means_within_angstrom": 0.35}, "Al–Ta": {"least_angstrom": 4.76, "mean_angstrom": 4.8, "film_atoms": 6, "film_atoms_near_the_least": 6, "near_means_within_angstrom": 0.35}, "Al–C": {"least_angstrom": 5.86, "mean_angstrom": 5.96, "film_atoms": 6, "film_atoms_near_the_least": 6, "near_means_within_angstrom": 0.35}, "Ni–Al": {"least_angstrom": 2.4, "mean_angstrom": 2.42, "film_atoms": 6, "film_atoms_near_the_least": 6, "near_means_within_angstrom": 0.35}, "Ni–Ta": {"least_angstrom": 4.12, "mean_angstrom": 4.45, "film_atoms": 6, "film_atoms_near_the_least": 4, "near_means_within_angstrom": 0.35}, "Ni–C": {"least_angstrom": 5.57, "mean_angstrom": 5.76, "film_atoms": 6, "film_atoms_near_the_least": 4, "near_means_within_angstrom": 0.35}}, "in_the_top_angstrom_of_a_cell_of_the_bare_face": "1 Al", "area_angstrom2": 65.2, "film_principal_strains": [0.0126, -0.0699], "angle_as_laid_between_film_shortest_in_plane_bond_and_face_shortest_repeat_degrees": 27.0, "k_mesh": [5, 2, 1], "crystals": ["Ta₂AlC is indexed in P63/mmc, with a = 3.069 Å, c = 13.909 Å, as DFT relaxed it. It started from the Materials Project's entry mp-1025441, which PET-MAD relaxed first.", "NiAl is indexed in Pm-3m, with a = 2.857 Å, as DFT relaxed it. It started from the Crystallography Open Database's entry 9008802, which PET-MAD relaxed first."], "structure_relaxed_by_PET_MAD": {"cell_angstrom": [[4.603, 2.658, 0.0], [-6.137, 10.63, 0.0], [0.0, 0.0, 31.218]], "elements": ["Al", "Al", "Al", "Al", "Al", "Al", "Al", "Al", "Ta", "Ta", "Ta", "Ta", "Ta", "Ta", "Ta", "Ta", "C", "C", "C", "C", "C", "C", "C", "C", "Ta", "Ta", "Ta", "Ta", "Ta", "Ta", "Ta", "Ta", "Al", "Al", "Al", "Al", "Al", "Al", "Al", "Al", "Ta", "Ta", "Ta", "Ta", "Ta", "Ta", "Ta", "Ta", "C", "C", "C", "C", "C", "C", "C", "C", "Ta", "Ta", "Ta", "Ta", "Ta", "Ta", "Ta", "Ta", "Al", "Al", "Al", "Al", "Al", "Al", "Ni", "Ni", "Ni", "Ni", "Ni", "Ni", "Al", "Al", "Al", "Al", "Al", "Al", "Ni", "Ni", "Ni", "Ni", "Ni", "Ni", "Al", "Al", "Al", "Al", "Al", "Al", "Ni", "Ni", "Ni", "Ni", "Ni", "Ni", "Al", "Al", "Al", "Al", "Al", "Al", "Ni", "Ni", "Ni", "Ni", "Ni", "Ni"], "positions_angstrom": [[0.044, 9.148, 17.256], [-2.79, 8.741, 17.254], [1.616, 6.124, 17.28], [-1.596, 5.988, 17.151], [3.045, 3.457, 17.115], [-0.084, 3.554, 17.113], [-1.742, 11.56, 17.151], [1.514, 0.989, 17.281], [-3.049, 7.082, 14.991], [-1.524, 9.758, 14.992], [-1.537, 4.411, 14.923], [0.012, 7.088, 15.047], [0.008, 1.762, 14.978], [1.534, 4.436, 14.979], [-4.591, 9.749, 15.048], [3.056, 1.772, 14.924], [0.013, 10.638, 13.747], [-3.068, 10.617, 13.727], [1.526, 7.973, 13.726], [-1.519, 7.974, 13.747], [3.071, 5.298, 13.702], [0.004, 5.327, 13.725], [4.619, 2.65, 13.726], [1.524, 2.663, 13.702], [0.0, 8.862, 12.474], [-3.064, 8.856, 12.474], [1.525, 6.206, 12.453], [-1.533, 6.212, 12.468], [3.072, 3.54, 12.447], [-0.001, 3.546, 12.447], [-1.523, 11.51, 12.468], [1.535, 0.874, 12.454], [-3.069, 7.087, 10.207], [-1.534, 9.744, 10.207], [-1.534, 4.429, 10.207], [-0.0, 7.087, 10.207], [-0.0, 1.772, 10.207], [1.534, 4.429, 10.207], [-4.603, 9.744, 10.207], [3.069, 1.772, 10.207], [0.002, 8.859, 7.965], [-3.067, 8.859, 7.965], [1.536, 6.201, 7.965], [-1.532, 6.201, 7.965], [3.07, 3.544, 7.965], [0.002, 3.544, 7.965], [-1.532, 11.516, 7.965], [-4.601, 11.516, 7.965], [-4.601, 7.973, 6.7], [-3.067, 10.631, 6.7], [-3.067, 5.316, 6.7], [-1.532, 7.973, 6.7], [-1.532, 2.658, 6.7], [0.002, 5.316, 6.7], [-6.135, 10.631, 6.7], [1.536, 2.658, 6.7], [-3.066, 7.088, 5.5], [-1.532, 9.745, 5.5], [-1.532, 4.43, 5.5], [0.003, 7.088, 5.5], [0.003, 1.773, 5.5], [1.537, 4.43, 5.5], [-4.6, 9.745, 5.5], [-3.066, 12.403, 5.5], [-1.157, 6.709, 19.627], [0.913, 3.144, 19.565], [-3.229, 10.263, 19.546], [1.146, 8.005, 19.548], [3.187, 4.522, 19.566], [-0.9, 11.575, 19.63], [-1.065, 9.135, 19.398], [1.008, 5.589, 19.578], [3.074, 2.024, 19.085], [-3.354, 7.785, 19.398], [-1.305, 4.295, 19.082], [0.749, 0.72, 19.579], [-2.206, 8.464, 21.573], [-0.177, 4.906, 21.577], [1.915, 1.389, 21.577], [0.098, 9.788, 21.573], [2.168, 6.263, 21.58], [4.169, 2.695, 21.578], [-0.011, 7.341, 21.637], [1.999, 3.854, 21.642], [-2.064, 10.874, 21.66], [-2.347, 6.048, 21.659], [-0.257, 2.447, 21.641], [-4.38, 9.593, 21.638], [-1.178, 6.692, 23.697], [0.868, 3.149, 23.697], [-3.224, 10.236, 23.697], [1.123, 8.021, 23.697], [3.169, 4.477, 23.697], [-0.922, 11.564, 23.697], [-1.05, 9.128, 23.697], [0.995, 5.585, 23.697], [3.041, 2.041, 23.697], [-3.352, 7.799, 23.697], [-1.306, 4.256, 23.697], [0.74, 0.713, 23.697], [-2.201, 8.464, 25.718], [-0.155, 4.92, 25.718], [1.89, 1.377, 25.718], [0.1, 9.793, 25.718], [2.146, 6.249, 25.718], [4.192, 2.706, 25.718], [-0.028, 7.356, 25.718], [2.018, 3.813, 25.718], [-2.073, 10.9, 25.718], [-2.329, 6.028, 25.718], [-0.283, 2.484, 25.718], [-4.375, 9.571, 25.718]]}, "structure_relaxed_by_DFT": {"cell_angstrom": [[4.603, 2.658, 0.0], [-6.137, 10.63, 0.0], [0.0, 0.0, 31.218]], "elements": ["Al", "Al", "Al", "Al", "Al", "Al", "Al", "Al", "Ta", "Ta", "Ta", "Ta", "Ta", "Ta", "Ta", "Ta", "C", "C", "C", "C", "C", "C", "C", "C", "Ta", "Ta", "Ta", "Ta", "Ta", "Ta", "Ta", "Ta", "Al", "Al", "Al", "Al", "Al", "Al", "Al", "Al", "Ta", "Ta", "Ta", "Ta", "Ta", "Ta", "Ta", "Ta", "C", "C", "C", "C", "C", "C", "C", "C", "Ta", "Ta", "Ta", "Ta", "Ta", "Ta", "Ta", "Ta", "Al", "Al", "Al", "Al", "Al", "Al", "Ni", "Ni", "Ni", "Ni", "Ni", "Ni", "Al", "Al", "Al", "Al", "Al", "Al", "Ni", "Ni", "Ni", "Ni", "Ni", "Ni", "Al", "Al", "Al", "Al", "Al", "Al", "Ni", "Ni", "Ni", "Ni", "Ni", "Ni", "Al", "Al", "Al", "Al", "Al", "Al", "Ni", "Ni", "Ni", "Ni", "Ni", "Ni"], "positions_angstrom": [[0.039, 9.123, 17.199], [-2.82, 8.759, 17.198], [1.6, 6.146, 17.221], [-1.562, 6.031, 17.127], [3.071, 3.482, 17.086], [-0.046, 3.579, 17.086], [-1.694, 11.578, 17.125], [1.52, 0.964, 17.222], [-3.054, 7.088, 14.932], [-1.525, 9.755, 14.932], [-1.535, 4.425, 14.886], [0.002, 7.095, 14.986], [0.006, 1.772, 14.934], [1.538, 4.434, 14.932], [-4.594, 9.741, 14.984], [3.064, 1.773, 14.885], [0.012, 10.64, 13.689], [-3.069, 10.624, 13.68], [1.529, 7.975, 13.681], [-1.52, 7.978, 13.69], [3.074, 5.31, 13.664], [0.007, 5.332, 13.684], [4.62, 2.655, 13.684], [1.532, 2.664, 13.664], [0.008, 8.862, 12.429], [-3.061, 8.863, 12.429], [1.533, 6.207, 12.417], [-1.525, 6.212, 12.423], [3.08, 3.55, 12.413], [0.011, 3.549, 12.414], [-1.52, 11.518, 12.422], [1.539, 0.882, 12.417], [-3.069, 7.087, 10.207], [-1.534, 9.744, 10.207], [-1.534, 4.429, 10.207], [0.0, 7.087, 10.207], [0.0, 1.772, 10.207], [1.534, 4.429, 10.207], [-4.603, 9.744, 10.207], [3.069, 1.772, 10.207], [0.002, 8.859, 7.965], [-3.067, 8.859, 7.965], [1.536, 6.201, 7.965], [-1.532, 6.201, 7.965], [3.07, 3.544, 7.965], [0.002, 3.544, 7.965], [-1.532, 11.516, 7.965], [-4.601, 11.516, 7.965], [-4.601, 7.973, 6.7], [-3.067, 10.631, 6.7], [-3.067, 5.316, 6.7], [-1.532, 7.973, 6.7], [-1.532, 2.658, 6.7], [0.002, 5.316, 6.7], [-6.135, 10.631, 6.7], [1.536, 2.658, 6.7], [-3.066, 7.088, 5.5], [-1.532, 9.745, 5.5], [-1.532, 4.43, 5.5], [0.003, 7.088, 5.5], [0.003, 1.773, 5.5], [1.537, 4.43, 5.5], [-4.6, 9.745, 5.5], [-3.066, 12.403, 5.5], [-1.174, 6.698, 19.622], [0.905, 3.138, 19.554], [-3.241, 10.262, 19.526], [1.135, 7.998, 19.525], [3.177, 4.519, 19.555], [-0.918, 11.569, 19.62], [-1.09, 9.135, 19.326], [0.996, 5.582, 19.521], [3.064, 2.02, 18.995], [-3.368, 7.767, 19.322], [-1.317, 4.292, 18.997], [0.735, 0.718, 19.524], [-2.216, 8.458, 21.518], [-0.191, 4.902, 21.527], [1.912, 1.388, 21.528], [0.087, 9.786, 21.518], [2.165, 6.265, 21.528], [4.157, 2.686, 21.528], [-0.013, 7.331, 21.614], [1.98, 3.869, 21.621], [-2.069, 10.853, 21.641], [-2.369, 6.057, 21.641], [-0.255, 2.426, 21.621], [-4.392, 9.6, 21.613], [-1.184, 6.689, 23.665], [0.862, 3.146, 23.665], [-3.23, 10.233, 23.665], [1.118, 8.018, 23.665], [3.164, 4.474, 23.665], [-0.928, 11.561, 23.665], [-1.056, 9.125, 23.665], [0.99, 5.582, 23.665], [3.036, 2.038, 23.665], [-3.357, 7.796, 23.665], [-1.312, 4.253, 23.665], [0.734, 0.71, 23.665], [-2.207, 8.461, 25.686], [-0.161, 4.918, 25.686], [1.885, 1.374, 25.686], [0.095, 9.79, 25.686], [2.141, 6.246, 25.686], [4.186, 2.703, 25.686], [-0.033, 7.354, 25.686], [2.013, 3.81, 25.686], [-2.079, 10.897, 25.686], [-2.334, 6.025, 25.686], [-0.289, 2.481, 25.686], [-4.38, 9.568, 25.686]]}, "notes_on_the_results": {"warnings": ["To fit the cell, the film's area is reduced by over 5%. The metal's surface energy is that strained film's. The comparison with measurements used unstrained ones, so it doesn't test this one.", "The work to part, the contact angle and any cap on the work of adhesion are the strained film's too. A thick film or a drop would shed the strain, and its values would need a less strained cell."]}, "run_times": ["search of a film's placings with PET-MAD (112 atoms): 75 s on 16 vCPUs (AMD EPYC).", "r²SCAN+rVV10 relaxation of a slab, 5 runs (48 to 112 atoms): 53 to 287 s each on 16 vCPUs (AMD EPYC, Intel Xeon).", "r²SCAN+rVV10 relaxation of a metal's crystal and slab, 2 runs (16 atoms): 19 to 51 s each on 16 vCPUs (AMD EPYC)."]}